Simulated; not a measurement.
{"formula": "Sr2PtO4", "space_group": "I4_1/acd", "property": "band gap", "method": {"name": "HSE06, without phonons or spin–orbit coupling, but for the values that name the coupling", "program": "dft", "known_error": "We have no test on such crystals, and in our tests on nine compounds of Pd, Pt or Ir without moments, none an oxide, fluoride or chloride, HSE06 missed the measured gap by 0.3 eV on average, either way."}, "notes": ["The change that spin–orbit coupling makes to the gap is from HSE06 made self-consistent with it.", "Coordinates of k are in the reciprocal axes of the conventional cell."], "values": {"band_gap_eV": 2.03, "gap_type": "indirect, but nearly direct", "valence_top_at": "Γ", "conduction_bottom_at": "zone-boundary point k = (0, 0, 1)", "least_direct_gap_eV": 2.05, "least_direct_gap_at": "zone-boundary point k = (0, 0, 1)", "band_gap_with_spin_orbit_eV": 1.89, "gap_type_with_spin_orbit": "direct, or nearly so", "least_direct_gap_with_spin_orbit_eV": 1.89}, "structure": {"origin_choice": 2, "cell": {"a": 5.494, "c": 26.05}, "sites": [["Sr", "16d", 0, 0.25, 0.0499], ["Pt", "8a", 0, 0.25, 0.375], ["O", "16d", 0, 0.25, 0.2955], ["O", "16f", 0.1855, 0.4355, 0.125]], "relaxed_in": "r²SCAN", "starting_structure": "a calculated one from the Alexandria database"}, "ground_state": {"method": "r²SCAN", "program": "dft", "energy_above_hull_meV_per_atom": 12, "band_gap_eV": 0.92, "band_gap_with_spin_orbit_eV": 0.82, "magnetic_order": "none"}, "notes_on_the_results": {"notes": ["At their nearest, the two edges' k-points lie 0.24 Å⁻¹ apart."]}, "run_times": {"this_property": ["HSE06 single point with band energies, 2 runs (28 atoms): 14 s (9 k-points, bands at 1 k-point) and 40 s (49 k-points, bands at 3 k-points) on 16 vCPUs (AMD EPYC).", "HSE06+SOC single point with band energies (28 atoms, 9 k-points, bands at 1 k-point): 64 s on 32 vCPUs (AMD EPYC).", "Together these used 49 vCPU-minutes."]}}